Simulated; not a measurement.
{"formula": "K2RhNp3O12", "space_group": "P1", "property": "Mössbauer parameters", "of": {"nucleus": "237Np"}, "method": {"name": "r²SCAN", "program": "dft", "known_error": "In our tests its isomer shifts missed 6 measured ones by 6 mm/s on average, of a range of 92."}, "notes": ["The parameters are for atoms at rest. They are calculated with harder PAW data than usual. Velocities are for the γ ray of 59.54 keV. They are calculated without the U, on the structure and in the magnetic order that r²SCAN+U gave. The coupling is eQVzz, for the ground level's tabulated quadrupole moment Q of +3886 mb (Stone, IAEA, INDC(NDS)-0833, 2021). A site's number counts its element's sites in the structure's order.", "The isomer shift is against NpAl₂, from the density at the nucleus by a straight line that is fitted to the measured shifts of 6 sites. So few sites, of which only one is in a metal, make the known error itself unsure. The one of Np(VI) was missed by 16 mm/s when it was left out of the fit. We haven't compared this nucleus's calculated couplings with measured ones.", "Spin–orbit coupling is left out, which can move the gradients at and beside Np. In our tests it moved some heavy elements' by next to nothing, and Bi's in Bi₂Se₃ by over half.", "The gradients are those of the magnetic state, whose order, uneven filling of the orbitals or slight distortion can give a site a gradient or an asymmetry that the structure's symmetry forbids.", "The line was fitted to shifts from −57 to +35 mm/s, so one outside that range may be further off.", "The remaining notes are on the crystal's structure and ground state.", "The ground state's moments on neptunium are the spins alone, without the orbital moments that spin–orbit coupling brings. The real moments on neptunium, and their order, may be quite different, or they may vanish.", "The magnetic orders were compared without spin–orbit coupling, which is strong on Rh, and can change which is lowest.", "r²SCAN+U can choose the wrong magnetic order, or give one to a crystal that really has none."], "caution": "The crystal's structure or ground state is in some doubt; see the notes after the results.", "structure": {"cell": {"a": 7.456, "b": 7.471, "c": 7.516, "alpha": 63, "beta": 62.96, "gamma": 63.89}, "sites": [["K", "1a", 0, 0, 0], ["K", "1a", 0.3531, 0.3389, 0.1799], ["Rh", "1a", 0.8091, 0.5381, 0.5897], ["Np", "1a", 0.3093, 0.5421, 0.5902], ["Np", "1a", 0.8062, 0.5406, 0.0896], ["Np", "1a", 0.8074, 0.0389, 0.5889], ["O", "1a", 0.1091, 0.4823, 0.9346], ["O", "1a", 0.112, 0.4799, 0.5271], ["O", "1a", 0.1476, 0.8387, 0.5292], ["O", "1a", 0.4687, 0.2447, 0.6506], ["O", "1a", 0.5054, 0.5887, 0.2456], ["O", "1a", 0.5072, 0.5936, 0.6604], ["O", "1a", 0.7493, 0.8432, 0.5356], ["O", "1a", 0.7587, 0.8719, 0.8974], ["O", "1a", 0.7617, 0.46, 0.8892], ["O", "1a", 0.8663, 0.2075, 0.2786], ["O", "1a", 0.8663, 0.6062, 0.291], ["O", "1a", 0.8744, 0.2323, 0.6396]], "relaxed_in": "r²SCAN+U (U = 1 eV on Np)", "starting_structure": "a calculated one from the Alexandria database"}, "values": {"sites": {"Np1": {"isomer_shift_mm_per_s": -58, "quadrupole_coupling_mm_per_s": null}, "Np2": {"isomer_shift_mm_per_s": -60, "quadrupole_coupling_mm_per_s": null}, "Np3": {"isomer_shift_mm_per_s": -58, "quadrupole_coupling_mm_per_s": null}}, "mean_isomer_shift_mm_per_s": -58}, "ground_state": {"method": "r²SCAN+U", "program": "dft", "energy_above_hull_meV_per_atom": 99, "magnetic_order": "ferrimagnetic"}, "notes_on_the_results": {"notes": ["At Np1 the calculation gives a quadrupole coupling eQVzz of +27.04 mm/s, from Vzz = +13.8 at 14° to its shortest bond (to O) and η = 0.74, with Vzz in 10²¹ V/m².", "At Np2 the calculation gives a quadrupole coupling eQVzz of +54.81 mm/s, from Vzz = +28.0 at 19° to its shortest bond (to O) and η = 0.23, with Vzz in 10²¹ V/m².", "At Np3 the calculation gives a quadrupole coupling eQVzz of +37.10 mm/s, from Vzz = +19.0 at 23° to its shortest bond (to O) and η = 0.14, with Vzz in 10²¹ V/m².", "No quadrupole coupling is given as a value, since the f shell may be partly filled, and this calculation can't be relied on for which of its orbitals are filled.", "No hyperfine field is given, since at Np it usually comes mostly from the 5f electrons' orbital moment, which needs spin–orbit coupling.", "The remaining notes are on the crystal's structure and ground state.", "The crystal's relaxation moved far from the starting structure.", "The crystal's relaxation began in space group R-3m with 18 atoms in the primitive cell, and didn't keep that symmetry.", "The electrons with a U may settle in several states, and this is the lowest that a search found in this cell.", "The crystal has moments on Rh, which has no U, and in our tests on such compounds so narrow a gap in r²SCAN+U was typically a seventh of HSE06's."]}, "run_times": {"this_property": ["r²SCAN single point, 2 runs (18 atoms, spin-polarised): 47 s (3×3×3 k-mesh) and 8.0 min (5×5×5 k-mesh) on 16 vCPUs (Intel Xeon).", "r²SCAN single point with electric field gradients (18 atoms, 5×5×5 k-mesh, spin-polarised, 800 eV cutoff): 2.8 min on 16 vCPUs (AMD EPYC).", "Together these used 3.1 vCPU-hours."]}}